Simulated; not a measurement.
{"formula": "CeYSeS", "space_group": "R3m", "property": "electric field gradients and quadrupole couplings", "method": {"name": "r²SCAN", "program": "dft", "known_error": "In our tests on 74 crystals, none a known magnet or with a U, 83 quadrupole couplings lay typically 10% from the measured ones, but small ones can be far off, and in four salts with nearly degenerate d orbitals Fe's Mössbauer splittings were mostly 1.6 to 3 times too large."}, "notes": ["The gradients are for atoms at rest. Vzz is the tensor's principal value of largest size. A coupling is the size of eQVzz/h, for the isotope's tabulated quadrupole moment Q (Stone, IAEA, INDC(NDS)-0833, 2021).", "Spin–orbit coupling is left out, which can move the gradients at and beside Ce. In our tests it moved some heavy elements' by next to nothing, and Bi's in Bi₂Se₃ by over half.", "The gradients are those of the magnetic state, whose order, uneven filling of the orbitals or slight distortion can give a site a gradient or an asymmetry that the structure's symmetry forbids. Where it makes a site's atoms differ, the largest is given. An NQR line leaves out the hyperfine field of that order, which would split it.", "The remaining notes are on the crystal's structure and ground state.", "r²SCAN leaves the 4f electron of trivalent Ce at the Fermi level, which can make an insulator a metal. A partly filled 4f shell has several states in r²SCAN, and a calculation can end in one that is up to 0.1 eV per atom above the lowest.", "r²SCAN can give a metal moments that are too large, or that the real one lacks, and can choose the wrong order."], "caution": "Some of these results are doubtful; see the notes after them.", "values": {"sites": {"Ce": {"Vzz_1e21_V_per_m2": null}, "Y": {"Vzz_1e21_V_per_m2": 0.19, "asymmetry": 0.75}, "Se": {"Vzz_1e21_V_per_m2": 0.79, "asymmetry": 0.18}, "S": {"Vzz_1e21_V_per_m2": -0.26, "asymmetry": 0.04, "Vzz_axis": "at 41° to its shortest bond (to Y)", "isotope": "33S", "quadrupole_coupling_size_MHz": 0.429, "highest_NQR_line_MHz": 0.215}}}, "structure": {"cell": {"a": 4.048, "c": 20.413}, "sites": [["Ce", "3a", 0, 0, 0], ["Y", "3a", 0, 0, 0.4856], ["Se", "3a", 0, 0, 0.238], ["S", "3a", 0, 0, 0.7488]], "relaxed_in": "r²SCAN", "starting_structure": "a calculated one from the Alexandria database"}, "ground_state": {"method": "r²SCAN", "program": "dft", "energy_above_hull_meV_per_atom": 0, "magnetic_order": "ferromagnetic", "kind_of_order_is_decided_in_this_method": false}, "notes_on_the_results": {"notes": ["In 10²¹ V/m², Vzz comes out as −1.68 (asymmetry 0.11) at Ce. That isn't given as a value, since the f shell may be partly filled, and this calculation can't be relied on for which of its orbitals are filled.", "By Löwdin's projections, S's p orbital along the axis of Vzz holds 1.55 electrons, and the two across it 1.54 each on average. These counts move charge from anions to cations, so they compare only between sites with like neighbours, and to about 0.03 electron. In our tests an imbalance of under 0.2 electron followed the gradient poorly.", "At Y and Se, a coarser mesh of k-points may change the gradient by up to a quarter, or by 0.04 × 10²¹ V/m² where it is small.", "The remaining notes are on the crystal's structure and ground state.", "The magnetic order is undecided, since the lowest states are too close to rank with confidence.", "A distortion to a lower symmetry strains the crystal by up to 0.4%, which is averaged out in the structure that is given."]}, "run_times": {"this_property": ["r²SCAN single point with electric field gradients, 2 runs (4 atoms, spin-polarised): 3.8 min (4,000 k-points) and 11 min (10,976 k-points) on 16 vCPUs (AMD EPYC).", "r²SCAN single point (4 atoms, 2,312 k-points, spin-polarised): 2.4 min on 16 vCPUs (AMD EPYC).", "Together these used 4.5 vCPU-hours."]}}